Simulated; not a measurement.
{"formula": "Fe3Zn4", "space_group": "P6_3/m", "property": "orbital make-up of the electronic states", "method": {"name": "r²SCAN, with Löwdin's projections of the states", "program": "our DFT code", "known_error": "In our tests on 61 crystals, our DFT code and VASP agreed within 0.05 eV on a centre and 1 point on a share nine times in ten, but another choice of orbitals often changes a share by 10 to 60% of itself, and typically moves a centre by 0.1 eV, or by 0.3 for an early metal's d and 0.7 for a metal's p."}, "notes": ["Our DFT code projects the states on free atoms' orbitals, made orthogonal by Löwdin's method, and our own script averages over energy, so counts and shares are approximate.", "A shell's centre is the mean energy of the middle 80% of its filled states, over all its element's atoms, and its marks are the means around their 10% and 90% points. Its count includes its share of the bonds, so a formally empty shell has one too.", "In our tests against measurement (in arXiv:1505.05245 and arXiv:2007.11150), r²SCAN put the d states of Zn and Cd 1.6 to 3.2 eV too high.", "Energies are from the Fermi level, and states are counted down to −12 eV, or −17 for Zn 3d. A shell may have gaps between its marks, so its centre is a mean and needn't be a level. Weight in a distant band can pull a mark far out, and the centre too.", "Densities of states are of both spins, and are converged to about 5%, except beside narrow peaks and in dips. Those at the Fermi level are averaged over about 0.1 eV, so beside a steep edge they take in its tail.", "The remaining notes are on the crystal's structure and ground state.", "r²SCAN puts the magnetic metals Cr, Fe and Co too low in energy beside many of their compounds, so one that has been made can seem unstable, most of all where that element is among its competing phases.", "r²SCAN can give a metal moments that are too large, or that the real one lacks, and can choose the wrong order."], "caution": "Some of these results are doubtful; see the notes after them.", "values": {"filled_shells": {"Fe 3d": {"electrons_per_atom": 6.9, "centre_eV": -2.7, "lower_mark_eV": -4.6, "upper_mark_eV": -0.9}, "Zn 3d": {"electrons_per_atom": 10.0, "centre_eV": -7.75, "lower_mark_eV": -8.4, "upper_mark_eV": -7.2}}, "states_at_the_fermi_level_per_eV_per_atom": 0.35, "mean_states_per_eV_per_atom_in_ranges_from_the_fermi_level": {"−1.5 to 0 eV": 0.63, "−0.3 to 0 eV": 0.36, "0 to 0.3 eV": 0.38, "0 to 1.5 eV": 0.58}, "shares_at_the_fermi_level_percent": {"Fe 3d": 56, "Zn 3d": 1, "the rest": 42}, "states_at_the_fermi_level_per_eV_per_atom_of_its_element": {"Fe 3d": 0.47, "Zn 3d": 0.008}}, "structure": {"cell": {"a": 6.943, "c": 4.289}, "sites": [["Fe", "6h", 0.4849, 0.1018, 0.25], ["Zn", "2c", "1/3", "2/3", 0.25], ["Zn", "6h", 0.0519, 0.8063, 0.25]], "relaxed_in": "r²SCAN", "starting_structure": "a calculated one from the Open Quantum Materials Database"}, "ground_state": {"method": "r²SCAN", "program": "our DFT code", "energy_above_hull_meV_per_atom": 33, "magnetic_order": "ferromagnetic"}, "notes_on_the_results": {"notes": ["Within 1.5 eV of the Fermi level the density of states, per eV and atom and averaged over about 0.1 eV, is highest (1.10) at the upper end of that range. Within 1.5 eV of the Fermi level it is lowest (0.35) at −0.10 eV.", "The rest of the states lies in shells that aren't named, such as most elements' outer s, or in no orbital, as between the atoms. At the Fermi level it is so large that the named shells are a poor description. Most metals' empty p shells aren't projected on, so their neighbours' counts and shares take in part of that weight."]}, "run_times": {"this_property": ["Our DFT code, r²SCAN single point with density of states (14 atoms, 288 k-points, 1,815-point k-mesh for the density of states, spin-polarised): 58 s on 16 vCPUs (AMD EPYC)."]}}